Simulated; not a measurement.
{"formula": "Ag2MnF5", "space_group": "C2/c", "property": "dielectric response", "method": {"name": "r²SCAN+U (U = 1.7 eV on Mn) finite displacements for the vibrations and the Born charges, by forces and Berry phases, and HSE06 perturbation theory for the electronic permittivity, at 0 K, in its magnetic order", "program": "dft", "known_error": "In our tests of this method on magnetic insulators in which HSE06 gave a value, most of them with a U, the electronic permittivity was typically 5% from the measured one (12 crystals, whose mean errors reached 10%), and the static one typically 7% (15, many measured at room temperature, whose mean errors reached 21%)."}, "notes": ["Perturbation theory here doesn't take r²SCAN with spin, so the electronic permittivity is HSE06's, on the same structure.", "The indices and the reflectance, at normal incidence, hold well below the gap and above the vibrations, and the polarisability is by Clausius and Mossotti's relation. A single permittivity is a mean over directions, and the single index and the reflectance follow from the mean electronic permittivity. The principal indices are listed lowest first, and the birefringence is their spread.", "Tensors have x along a and y in the plane of a and b, and a Born tensor is that of the atom at its site's listed position, with a row for each direction of the field. An element's sites are numbered in the structure's order.", "The listed frequencies are harmonic, at Γ and transverse, with each degenerate set given once. Stability away from Γ wasn't calculated.", "The remaining notes are on the crystal's structure and ground state.", "In our tests on five chlorides and bromides, the gap in r²SCAN with a U was up to 1.5 eV too narrow. We have tested no fluoride, whose gap may be several eV too narrow.", "r²SCAN+U can choose the wrong magnetic order, or give one to a crystal that really has none."], "structure": {"cell": {"a": 10.846, "b": 5.484, "c": 8.093, "beta": 112.79}, "sites": [["Ag", "8f", 0.1464, 0.4723, 0.325], ["Mn", "4a", 0, 0, 0], ["F", "4e", 0, 0.1036, 0.25], ["F", "8f", 0.1299, 0.2356, 0.0354], ["F", "8f", 0.1363, 0.2346, 0.5995]], "relaxed_in": "r²SCAN+U (U = 1.7 eV on Mn)", "starting_structure": "a calculated one from the Open Quantum Materials Database"}, "values": {"static_permittivity": 7.37, "electronic_permittivity": 2.76, "ionic_permittivity": 4.61, "refractive_index": 1.66, "principal_refractive_indices": [1.609, 1.683, 1.689], "birefringence": 0.08, "reflectance_below_the_gap": 0.062, "electronic_polarisability_Å3_per_formula_unit": 9.78, "static_permittivity_tensor": [[7.7, 0, 0.1], [0, 6.88, 0], [0.1, 0, 7.54]], "electronic_permittivity_tensor": [[2.82, 0, 0.08], [0, 2.83, 0], [0.08, 0, 2.62]], "born_charges_e": [{"site": "Ag", "mean": 1.39, "tensor": [[1.33, 0.1, -0.06], [0.06, 1.48, 0.02], [-0.05, 0.05, 1.36]]}, {"site": "Mn", "mean": 3.05, "tensor": [[3.07, -0.05, 0.17], [0.02, 3.36, 0.35], [0.13, 0.07, 2.72]]}, {"site": "F1", "mean": -1.24, "tensor": [[-0.87, 0, 0.37], [0, -1.2, 0], [0.38, 0, -1.64]]}, {"site": "F2", "mean": -1.13, "tensor": [[-1.21, -0.39, -0.06], [-0.54, -1.31, -0.16], [0.01, 0.02, -0.87]]}, {"site": "F3", "mean": -1.16, "tensor": [[-1.21, -0.22, -0.15], [-0.35, -1.25, -0.19], [-0.21, -0.25, -1.03]]}], "infrared_active_frequencies_cm-1": [69, 78, 83, 85, 102, 127, 131, 141, 165, 170, 198, 206, 208, 243, 257, 263, 286, 298, 333, 391, 512, 523, 561, 566], "permittivity_that_each_adds": [0.08, 0.05, 0.0, 0.55, 1.23, 0.25, 0.18, 0.51, 0.0, 0.02, 0.05, 0.02, 0.03, 0.68, 0.02, 0.11, 0.0, 0.14, 0.06, 0.16, 0.09, 0.18, 0.13, 0.08], "other_optical_frequencies_cm-1": [52, 57, 62, 78, 94, 95, 103, 104, 129, 130, 152, 189, 240, 249, 285, 289, 322, 331, 407, 514, 522], "highest_polar_longitudinal_frequency_cm-1": 619}, "ground_state": {"method": "r²SCAN+U", "program": "dft", "energy_above_hull_meV_per_atom": 0, "magnetic_order": "antiferromagnetic"}, "notes_on_the_results": {"notes": ["Of the 4.61 that the ions add to the mean permittivity, 1.23 comes from the vibration at 102 cm⁻¹ (kinetic energy 45% F, 39% Ag and 16% Mn), 0.68 from that at 243 cm⁻¹ (52% F and 47% Mn) and 0.55 from that at 85 cm⁻¹ (54% F, 25% Mn and 22% Ag). The polar vibrations' mean frequency, weighted by what each adds and taken over inverse squares, is 129 cm⁻¹. That leaves out those under 78 cm⁻¹, which together add only 0.08.", "The lowest optical vibration's kinetic energy is 76% Ag and 24% F, and the highest one's 57% F and 43% Mn.", "The structure's symmetry forbids piezoelectricity.", "For comparison, the crystal was relaxed again and calculated wholly in PBEsol, with a U of 3.9 eV on Mn. Its volume there is 0.5% smaller. Its gap on the k-mesh is then 1.44 eV. That gives a mean electronic permittivity of 3.61 and a static one of 9.12, with the lowest vibration at 44 cm⁻¹. That relaxation, and any run in PBEsol with phonons or Berry phases, count in this record's times, but not in its values."]}, "run_times": {"this_property": ["r²SCAN+U finite-difference Γ-point phonons with their ground state (16 atoms, 72 k-points, spin-polarised): 6.8 min on 16 vCPUs (AMD EPYC).", "r²SCAN+U single point with Berry-phase polarisation, 25 runs (16 atoms, 144 k-points, spin-polarised): 19 to 41 s each on 16 vCPUs (AMD EPYC), summing to 14 min.", "HSE06 single point (16 atoms, 30 k-points, spin-polarised): 3.4 min on 16 vCPUs (AMD EPYC).", "HSE06 DFPT permittivity and Born charges with their ground state (16 atoms, 30 k-points, further k-points of its own for the field's response, spin-polarised): 6.1 min on 32 vCPUs (AMD EPYC).", "PBEsol+U single point, 4 runs (16 atoms, spin-polarised): from 9 s (30 k-points, light settings) to 20 s (48 k-points) on 4 vCPUs (AMD EPYC), summing to 57 s.", "PBEsol+U single point (16 atoms, 200 k-points, spin-polarised): 21 s on 16 vCPUs (AMD EPYC).", "PBEsol+U search for the lowest filling of the orbitals, 2 runs (16 atoms, spin-polarised, light settings): 7 s (15 k-points) and 8 s (12 k-points) on 4 vCPUs (AMD EPYC).", "PBEsol+U relaxation (16 atoms, 48 k-points, spin-polarised, 7 steps): 17 s on 16 vCPUs (AMD EPYC).", "PBEsol+U single point with band energies, 2 runs (16 atoms, 200 k-points, spin-polarised): 21 s (bands at 21 k-points) and 32 s (bands at 156 k-points) on 16 vCPUs (AMD EPYC).", "PBEsol+U DFPT Γ-point phonons, permittivity and Born charges with their ground state (16 atoms, 72 k-points, further k-points of its own for the field's response, spin-polarised): 2.4 min on 16 vCPUs (AMD EPYC).", "Together these used 11 vCPU-hours."]}}